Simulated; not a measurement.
{"formula": "Zn3Al7", "space_group": "C2/m", "property": "relaxed structure and formation energy", "method": {"name": "r²SCAN", "program": "dft", "known_error": "On alloys and other crystals with few anions or none in our tests, it missed measured formation enthalpies by 0.05 eV per atom and volumes by 1.5% on average. Its competing phases and elements may have used any of our builds. Put on one zero, their energies agreed within 0.13 meV per atom in nine of ten, but about one magnetic run in fifty ended in another state."}, "notes": ["A learned potential took the relaxation's first steps, and DFT finished it. No distortion of lower symmetry was looked for, except any that an order of spins or orbitals brings, so the crystal may be unstable against one.", "The hull is built from a list of measured and predicted phases of these elements, in the same method. Most of those were relaxed by a learned potential and then loosely by DFT, which in a few left the potential's cell as it was.", "The states at the Fermi level are averaged over about 0.1 eV.", "A label such as Zn1 counts that element's sites, in the structure's order.", "The formation energy is relative to hcp Zn and fcc Al.", "Our list of phases has no other structure of this formula, so none was compared."], "values": {"formation_energy_eV_per_atom": 0.042, "energy_above_hull_meV_per_atom": 42, "cohesive_energy_eV_per_atom": 2.91, "band_gap_eV": 0.0, "states_at_fermi_level_per_eV_per_atom": 0.35, "unenhanced_sommerfeld_coefficient_mJ_per_K2_per_mol_of_atoms": 0.82, "density_g_per_cm3": 4.09, "volume_Å3_per_atom": 15.62, "magnetic_order": "none", "dimensions_of_bonding": 3, "is_polar": false, "nearest_neighbours_Å": {"Zn–Al": 2.77, "Al–Al": 2.8}, "neighbours": {"Zn1": "12 Al (6 at 2.80, 2 at 2.81 and 4 at 2.83 Å) [cuboctahedron]", "Zn2": "10 Al at 2.77 to 2.82 Å and 2 Zn at 2.82 Å [cuboctahedron]", "Al1": "4 Zn at 2.80 Å and 8 Al (4 at 2.80 and 4 at 2.82 Å) [cuboctahedron]", "Al2": "5 Zn (2 at 2.79, 2 at 2.80 and 1 at 2.81 Å) and 7 Al (1 at 2.80, 2 at 2.81 and 4 at 2.82 Å) [cuboctahedron]", "Al3": "5 Zn (1 at 2.77, 2 at 2.79 and 2 at 2.83 Å) and 7 Al (3 at 2.80, 2 at 2.81 and 2 at 2.82 Å) [cuboctahedron]", "Al4": "8 Al (6 at 2.80 and 2 at 2.82 Å) and 4 Zn (2 at 2.80 and 2 at 2.82 Å) [cuboctahedron]"}, "lowest_mixture_of_other_formulas": [{"formula": "Al", "share_of_atoms": 0.7}, {"formula": "Zn", "share_of_atoms": 0.3}], "energy_above_that_mixture_meV_per_atom": 42}, "structure": {"cell": {"a": 14.266, "b": 3.993, "c": 5.598, "beta": 101.53}, "sites": [["Zn", "2a", 0, 0, 0], ["Zn", "4i", 0.2, 0, 0.6018], ["Al", "2c", 0, 0, 0.5], ["Al", "4i", 0.2007, 0, 0.1024], ["Al", "4i", 0.3984, 0, 0.6964], ["Al", "4i", 0.4013, 0, 0.1986]], "relaxed_in": "r²SCAN", "before_relaxation": {"source": "a calculated one from the Alexandria database", "space_group": "C2/m", "cell": {"a": 14.07, "b": 4.135, "c": 5.686, "beta": 100.58}, "sites": [["Zn", "2a", 0, 0, 0], ["Zn", "4i", 0.1996, 0, 0.6019], ["Al", "2c", 0, 0, 0.5], ["Al", "4i", 0.2001, 0, 0.0996], ["Al", "4i", 0.3983, 0, 0.6963], ["Al", "4i", 0.401, 0, 0.1984]]}}, "notes_on_the_results": {"notes": ["The relaxed crystal is itself among the listed phases, one from Alexandria.", "No lower state came from starting with parallel spins."]}, "run_times": {"relaxation_and_ground_state": ["The learned potential PET-MAD, first guess at the structure, which DFT may not use (10 atoms): 12 s on 4 vCPUs (AMD EPYC).", "r²SCAN single point, 2 runs (10 atoms): 7 s (200 k-points, light settings) and 16 s (72 k-points, spin-polarised) on 4 vCPUs.", "r²SCAN single point, 3 runs (10 atoms): from 3 s to 8 s (both of those: 200 k-points, spin-polarised, light settings) on 16 vCPUs (AMD EPYC), summing to 17 s.", "r²SCAN relaxation, 2 runs (10 atoms): 7 s (240 k-points, 8 steps) and 17 s (648 k-points, 6 steps) on 16 vCPUs.", "r²SCAN single point with band energies (10 atoms, 280 k-points, bands at 404 k-points): 18 s on 16 vCPUs (Intel Xeon).", "Together these used 18 vCPU-minutes."]}}